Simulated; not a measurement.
{"formula": "CaWO4", "space_group": "I4_1/a", "property": "an insulator's quasiparticle gap, as photoemission measures it", "method": {"name": "G₀W₀, starting from the crystal as relaxed in r²SCAN", "program": "dft", "settings": {"start": "HSE06"}, "as_run": ["G₀W₀ from HSE06, by the DFT code, on the structure that r²SCAN relaxed in the DFT code, with the screening's full dependence on frequency and without spin–orbit coupling or phonons."], "by_quantity": ["band gap, least direct gap: G₀W₀ from HSE06"], "in_general": "One step of many-body perturbation theory corrects a starting functional's band edges for screened exchange and correlation. Excitons, phonons and spin–orbit coupling, which usually lower absorption edges, are left out. Started from r²SCAN it averaged 0.1 eV above 24 simple solids' measured gaps, and started from HSE06 0.3, scattering by 0.2. From r²SCAN, shallow filled d levels left gaps too narrow, by 1.4 eV in CuCl and 0.5 in ZnO, probably partly because our basis is incomplete. The DFT code calculates the quasiparticle levels. Our own scripts extrapolate them in plane waves and k-points, interpolate the corrections onto the crystal's denser bands, and for heavy atoms may estimate spin–orbit coupling from its effect in r²SCAN."}, "notes": ["G₀W₀ from HSE06, by the DFT code, on the structure that r²SCAN relaxed in the DFT code, with the screening's full dependence on frequency and without spin–orbit coupling or phonons."], "structure": {"origin_choice": 2, "cell": {"a": 5.241, "c": 11.345}, "sites": [["Ca", "4a", 0, 0.25, 0.125], ["W", "4b", 0, 0.25, 0.625], ["O", "16f", 0.1539, 0.0086, 0.7109]], "relaxed_in": "r²SCAN", "starting_structure": "a measured one from the Crystallography Open Database"}, "values": {"band_gap_by_G₀W₀_from_HSE06_in_eV": 6.9, "least_direct_gap_by_G₀W₀_from_HSE06_in_eV": 6.9, "excess_of_the_least_direct_gap_over_the_band_gap_by_G₀W₀_from_HSE06_in_eV": 0}, "notes_on_the_results": {"notes": ["Band gap by G₀W₀: 6.90 eV, direct, at Γ. Other k-points, in another valley or along a flat band, lie so near an edge in energy that whether the gap is direct is too close to tell. Taken at face value, the valence band is 0.02 eV lower at a point near k = (0, 0, 0.5) than at Γ. Here k is in the reciprocal axes of the conventional cell.", "In HSE06, G₀W₀'s two edge states lie 5.70 eV apart. With bare exact exchange in place of HSE06's exchange and correlation they would lie 14.8 eV apart, so screening takes back 7.9 eV. The quasiparticles' weights Z are 0.79 at the top and 0.83 at the bottom.", "Convergence: 32 k-points, with the screening and the empty bands cut off at 100 eV, give an unconverged 6.75 eV. Extrapolating the mesh, from 16 and 32 points, changes that by 0.00 eV. Extrapolating the basis, by runs with harder PAW files and cutoffs of up to 260 eV on a coarser mesh, from r²SCAN, and by a remainder that is fitted to higher cutoffs in small cells, changes it by +0.16 eV. The numerical error is about ±0.07 eV, mostly from the basis.", "Spin–orbit coupling narrows r²SCAN's gap by 0.04 eV."], "on_the_method": {"caveats": ["The numerical error is about ±0.07 eV, mostly from the basis."], "uncertainty_of_the_calculation": {"band gap": "0.07 eV"}}}, "run_times": {"this_calculation": ["G₀W₀@HSE06 quasiparticle energies with their ground state, 2 runs (12 atoms, 402 bands, 100 eV screening cutoff): 3.4 min (16 k-points) and 7.8 min (32 k-points) on 4 vCPUs (Intel Xeon).", "G₀W₀@r²SCAN quasiparticle energies with their ground state, 2 runs (12 atoms, 16 k-points): 2.1 min (402 bands, 100 eV screening cutoff) and 3.5 min (443 bands, 105 eV screening cutoff) on 4 vCPUs (Intel Xeon).", "G₀W₀@r²SCAN quasiparticle energies with their ground state, 2 runs (12 atoms, 16 k-points): 8.5 min (812 bands, 165 eV screening cutoff) and 14 min (1,545 bands, 260 eV screening cutoff) on 16 vCPUs (Intel Xeon).", "r²SCAN single point with band energies (12 atoms, 75 k-points, bands at 5 k-points): 11 s on 4 vCPUs (Intel Xeon).", "r²SCAN+SOC single point with band energies (12 atoms, 75 k-points, with a search for the band edges over many further k-points): 33 s on 16 vCPUs (Intel Xeon).", "Together these used 7.2 vCPU-hours."]}}